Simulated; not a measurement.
{"material": "amorphous SiO₂/largely crystalline HfO₂ with an oxide layer of 75% Ga and 25% Ge", "family": "dipole layers between amorphous silica and largely crystalline hafnia", "design": {"dopant": "Ge", "codopant": "Ga", "share": 75}, "added_cations_1e14_per_cm2": {"Ga": 5.44, "Ge": 1.81}, "method": "Learned potentials made this structure. NEP89 quenched the two films, and PET-MAD relaxed them, and then, with every mass set to 25 u, melted the middle of the stack at 5000 K, held it at 3200 K for 4.5 ps, cooled it to 1400 K in 9 ps and then to 100 K, and relaxed it. r²SCAN at 500 eV (PAW, Γ point, dipole correction) then relaxed it for up to 12 steps, towards 0.12 eV/Å. Atoms tagged 0 stayed where the potentials put them, and those tagged 2 moved as one body. The undoped stacks' and crystalline oxides' values were calculated beforehand in the DFT code, with the same PAW files. A threshold shift is the vacuum step of a blank, which is the same stack with a layer of HfO₂, less this stack's.", "check_against_measurements": "This method missed its check: for six elements, differences between mean shifts were 0.32 V off, where 0.25 was allowed and predicting no change gives 0.44. That supports a large change's direction, and not its size. The other quantities are unchecked. No measured shift was compared for Ga. No measured shift was compared for Ge.", "limits": "There is no silicon channel, gate metal or fixed charge, and the layer was put at the interface by hand. The potentials have no explicit long-range electrostatics. PET-MAD's energies favour large dipoles more than r²SCAN's do, so it probably exaggerates differences between layers. The slab's free faces can set its gap. The melt's height is fixed by an assumed volume for each oxide, which the added thickness mostly repeats.", "note": "This is one small glass. Its step scatters from glass to glass by 0.6 to 1.2 V, depending on the layer, so only the mean of many is a prediction. A state's shares are as the DFT code divides it among the atoms, and another division would give other shares.", "zero_of_the_shifts": "The blank only adds HfO₂ to HfO₂, which should shift nothing, yet its vacuum step lies 0.26 ± 0.05 V from that of the stack with no layer, for an unknown cause. So the zero of these shifts is unsure by about that much, and those from the blank were mostly more negative than the measured ones.", "threshold_shift_of_all_cells_V": {"mean": 0.175, "standard_error": 0.072, "cells": 128, "mean_from_the_stack_with_no_layer": 0.44}, "r2SCAN": {"vacuum_step_hafnia_less_silica_eV": -0.051, "slab_gap_eV": 3.999, "highest_filled_state_shares": {"Si": 0.0, "O": 0.96, "Hf": 0.03, "Ga": 0.0, "Ge": 0.01}, "lowest_empty_state_shares": {"Si": 0.04, "O": 0.58, "Hf": 0.15, "Ga": 0.18, "Ge": 0.05}, "threshold_shift_V": -0.345, "largest_force_left_eV_per_angstrom": 0.376, "dopants": {"Ga": {"effective_coordination_number": 4.0, "oxygen_bond_angstrom": 1.876, "share_of_its_oxygens_on_Si": 0.4, "share_of_its_oxygens_on_Hf": 0.6}, "Ge": {"effective_coordination_number": 3.88, "oxygen_bond_angstrom": 1.771, "share_of_its_oxygens_on_Si": 0.0, "share_of_its_oxygens_on_Hf": 0.88}}, "Si_O_Si_bridges": 40, "oxygens_on_one_Si": 16, "O_O_bonds": 0}, "structure_from_the_learned_potentials": {"cell_angstrom": [10.5, 10.5, 30.0], "elements": "Si O O Si Si Si Si O O Si Si O Si O O O O O O Si O O Si O O O O Si O Si O Si O O O O O O Si O O O Si O Si O Si Si O Si O Si Si O O Si O O O O O O O Si O Si O O O O O O O O O O Hf O O O O O O Hf Hf O Hf Hf Hf Hf O Hf O O Hf Hf Hf O O O O O O Hf Hf O O O O O O O Hf O O Hf O O O O O Hf O Hf O O O O O O O Hf O Hf O Hf Hf O O O Hf O Hf Hf O O O Ga O Ga O O O Ga O O Ga O O Ge Ga Ga Ge O O", "tags": "111001111100101010001101100110101000101010111000011100101001101101110101111211211211111112111211211121221121112122111221211122121221121121112211111111111111111111111", "positions_angstrom": [[1.386, 2.238, 17.208], [3.311, 2.006, 10.417], [2.865, 8.386, 11.261], [3.596, 3.694, 6.654], [5.059, 10.08, 8.474], [7.675, 4.856, 12.065], [1.569, 7.464, 11.484], [0.912, 3.751, 17.418], [1.162, 4.458, 13.744], [2.501, 0.373, 15.287], [6.963, 6.134, 8.241], [6.933, 4.547, 8.532], [9.705, 9.424, 10.986], [4.485, 0.013, 5.263], [6.211, 4.637, 12.81], [4.47, 0.942, 7.777], [9.691, 0.91, 15.138], [0.477, 1.61, 7.921], [4.698, 9.013, 7.326], [1.615, 8.083, 7.112], [1.439, 7.234, 13.068], [10.156, 5.757, 9.386], [4.222, 6.594, 6.606], [9.828, 2.418, 13.25], [7.806, 3.816, 10.84], [10.227, 4.294, 7.263], [6.672, 10.283, 8.64], [4.298, 9.068, 11.242], [5.284, 1.88, 17.319], [5.058, 1.201, 6.26], [0.156, 4.037, 11.364], [3.952, 9.093, 5.862], [9.976, 10.437, 9.747], [4.401, 7.62, 5.326], [2.312, 8.982, 5.903], [0.42, 6.954, 7.04], [0.254, 8.178, 10.881], [8.428, 6.353, 7.538], [4.282, 3.074, 9.672], [5.656, 6.439, 7.349], [9.84, 10.139, 12.402], [4.059, 3.789, 8.201], [9.007, 2.329, 14.72], [6.669, 8.507, 13.492], [7.17, 3.236, 9.426], [4.502, 2.638, 5.81], [7.608, 0.792, 7.741], [0.862, 3.185, 7.738], [8.03, 2.126, 8.613], [7.076, 7.718, 10.917], [1.293, 9.735, 14.918], [0.793, 4.901, 10.17], [9.959, 5.845, 7.779], [2.048, 3.235, 6.638], [8.164, 8.88, 10.913], [10.395, 0.1, 8.174], [6.89, 7.163, 9.44], [1.39, 3.783, 9.164], [3.802, 5.15, 6.005], [4.334, 9.783, 9.823], [4.511, 10.312, 12.305], [8.996, 0.065, 7.312], [2.112, 0.904, 13.399], [4.647, 4.245, 12.279], [0.916, 9.347, 7.913], [10.378, 3.95, 12.94], [5.795, 2.446, 9.71], [5.517, 8.002, 11.366], [6.688, 1.162, 6.425], [1.806, 6.022, 10.746], [2.917, 7.122, 7.521], [7.563, 6.45, 11.813], [3.494, 9.893, 19.514], [1.486, 3.622, 20.283], [2.304, 7.063, 15.861], [6.796, 0.372, 24.737], [8.891, 5.444, 15.8], [5.986, 10.092, 18.862], [8.726, 6.148, 23.097], [4.566, 8.354, 17.505], [9.411, 3.071, 19.563], [9.99, 4.108, 22.355], [4.229, 2.88, 12.955], [9.384, 10.307, 16.958], [2.403, 5.974, 14.193], [7.259, 6.564, 15.174], [1.721, 10.241, 18.826], [5.877, 5.227, 20.224], [0.066, 2.46, 21.12], [5.324, 5.949, 23.606], [9.196, 7.692, 20.885], [5.672, 2.227, 21.757], [0.783, 8.8, 19.971], [3.636, 9.54, 23.565], [4.772, 8.377, 19.684], [10.379, 6.045, 21.816], [7.663, 7.727, 22.39], [3.937, 1.91, 20.69], [7.832, 5.355, 19.908], [8.437, 8.77, 18.266], [6.708, 4.95, 24.58], [8.87, 10.491, 20.26], [0.428, 7.649, 22.86], [5.556, 9.991, 23.546], [4.249, 2.838, 18.805], [0.355, 1.03, 17.683], [7.47, 2.815, 22.647], [6.027, 3.219, 19.908], [3.588, 4.418, 17.596], [6.668, 8.5, 20.644], [2.048, 2.612, 22.481], [3.77, 7.788, 21.298], [2.8, 0.683, 22.309], [6.122, 8.019, 23.717], [9.339, 5.823, 17.738], [3.898, 6.48, 17.148], [3.789, 4.613, 19.984], [6.442, 0.404, 21.929], [4.682, 4.235, 22.583], [7.598, 4.006, 17.342], [3.57, 6.68, 24.108], [2.88, 4.147, 21.736], [4.132, 0.324, 14.994], [5.549, 6.648, 13.848], [8.605, 9.406, 23.008], [9.949, 0.94, 22.452], [7.943, 0.955, 17.441], [8.961, 2.536, 24.686], [0.24, 5.863, 19.803], [1.897, 5.774, 22.074], [4.516, 1.426, 23.133], [1.848, 4.889, 18.785], [8.911, 4.764, 13.134], [8.238, 1.064, 23.567], [5.282, 6.497, 18.864], [10.247, 9.548, 21.684], [8.362, 4.191, 23.782], [2.382, 6.746, 18.437], [1.212, 0.795, 20.552], [6.254, 6.224, 21.869], [2.52, 7.807, 22.864], [1.515, 9.738, 22.613], [10.046, 7.57, 18.955], [4.889, 10.269, 17.048], [9.235, 8.901, 15.512], [3.935, 5.599, 12.834], [7.412, 2.31, 14.926], [7.0, 2.341, 16.752], [1.892, 1.858, 15.714], [7.584, 8.461, 15.062], [10.354, 6.534, 15.248], [2.549, 1.883, 18.318], [4.175, 8.022, 13.955], [3.416, 1.445, 12.187], [0.455, 8.813, 17.497], [2.801, 10.27, 16.882], [5.156, 9.601, 14.012], [4.493, 4.36, 10.684], [6.269, 9.662, 15.703], [8.66, 4.393, 18.733], [0.335, 0.386, 13.646], [0.713, 8.103, 15.739], [7.542, 9.671, 19.56], [9.579, 3.627, 15.47], [4.471, 5.789, 15.302]]}, "structure_after_r2SCAN": {"cell_angstrom": [10.5, 10.5, 30.0], "elements": "Si O O Si Si Si Si O O Si Si O Si O O O O O O Si O O Si O O O O Si O Si O Si O O O O O O Si O O O Si O Si O Si Si O Si O Si Si O O Si O O O O O O O Si O Si O O O O O O O O O O Hf O O O O O O Hf Hf O Hf Hf Hf Hf O Hf O O Hf Hf Hf O O O O O O Hf Hf O O O O O O O Hf O O Hf O O O O O Hf O Hf O O O O O O O Hf O Hf O Hf Hf O O O Hf O Hf Hf O O O Ga O Ga O O O Ga O O Ga O O Ge Ga Ga Ge O O", "tags": "111001111100101010001101100110101000101010111000011100101001101101110101111211211211111112111211211121221121112122111221211122121221121121112211111111111111111111111", "positions_angstrom": [[1.368, 2.237, 17.414], [3.274, 2.012, 10.414], [3.002, 8.145, 11.103], [3.596, 3.694, 6.654], [5.059, 10.08, 8.474], [7.676, 4.856, 12.068], [1.586, 7.446, 11.38], [0.801, 3.728, 17.572], [1.089, 4.536, 13.67], [2.534, 0.344, 15.704], [6.963, 6.134, 8.241], [6.933, 4.547, 8.532], [9.796, 9.442, 11.001], [4.485, 0.013, 5.263], [6.219, 4.684, 12.864], [4.47, 0.942, 7.777], [9.734, 0.871, 15.24], [0.477, 1.61, 7.921], [4.698, 9.013, 7.326], [1.615, 8.083, 7.112], [1.348, 7.376, 12.973], [10.132, 5.728, 9.393], [4.222, 6.594, 6.606], [9.812, 2.363, 13.32], [7.763, 3.789, 10.859], [10.227, 4.294, 7.263], [6.672, 10.283, 8.64], [4.341, 9.0, 11.211], [5.292, 1.918, 17.529], [5.058, 1.201, 6.26], [0.094, 3.905, 11.328], [3.952, 9.093, 5.862], [9.986, 10.476, 9.757], [4.401, 7.62, 5.326], [2.312, 8.982, 5.903], [0.42, 6.954, 7.04], [0.352, 8.225, 10.707], [8.428, 6.353, 7.538], [4.236, 3.128, 9.735], [5.656, 6.439, 7.349], [10.009, 10.055, 12.455], [4.059, 3.789, 8.201], [9.036, 2.289, 14.814], [6.458, 8.295, 13.786], [7.151, 3.235, 9.431], [4.502, 2.638, 5.81], [7.608, 0.792, 7.741], [0.862, 3.185, 7.738], [8.03, 2.126, 8.613], [7.166, 7.711, 10.898], [1.37, 9.811, 15.133], [0.734, 4.838, 10.189], [9.959, 5.845, 7.779], [2.048, 3.235, 6.638], [8.265, 8.867, 10.966], [10.395, 0.1, 8.174], [6.922, 7.204, 9.408], [1.39, 3.783, 9.164], [3.802, 5.15, 6.005], [4.356, 9.841, 9.854], [4.342, 10.119, 12.409], [8.996, 0.065, 7.312], [2.057, 1.07, 13.33], [4.659, 4.083, 12.464], [0.916, 9.347, 7.913], [10.344, 3.89, 12.916], [5.753, 2.509, 9.737], [5.663, 8.101, 11.354], [6.688, 1.162, 6.425], [1.744, 5.924, 10.818], [2.917, 7.122, 7.521], [7.676, 6.425, 11.736], [3.406, 10.105, 20.413], [1.411, 3.656, 20.563], [2.496, 7.234, 15.942], [6.773, 0.416, 25.006], [9.145, 5.433, 15.956], [6.019, 10.115, 19.123], [8.703, 6.193, 23.366], [4.15, 8.604, 18.12], [9.31, 3.196, 19.84], [9.967, 4.152, 22.624], [4.546, 2.578, 12.9], [9.41, 10.278, 17.104], [2.189, 6.182, 14.21], [7.573, 6.414, 15.192], [1.8, 10.367, 19.243], [5.791, 5.367, 20.482], [-0.033, 2.54, 21.4], [5.3, 5.993, 23.875], [9.218, 7.723, 21.145], [5.643, 2.307, 22.029], [0.821, 8.877, 20.234], [3.613, 9.584, 23.834], [4.735, 8.565, 20.114], [10.353, 6.095, 22.11], [7.639, 7.771, 22.659], [3.91, 2.136, 20.942], [7.663, 5.53, 19.894], [8.553, 8.801, 18.529], [6.685, 4.994, 24.849], [8.851, 10.546, 20.545], [0.405, 7.694, 23.129], [5.533, 10.035, 23.815], [4.261, 2.973, 19.036], [0.365, 1.023, 17.895], [7.447, 2.859, 22.916], [5.999, 3.354, 20.152], [3.486, 4.573, 17.835], [6.687, 8.527, 20.908], [2.025, 2.656, 22.75], [3.816, 7.698, 21.631], [2.777, 0.728, 22.578], [6.098, 8.063, 23.986], [9.442, 5.848, 17.895], [3.761, 6.642, 17.521], [3.722, 4.709, 20.203], [6.418, 0.448, 22.198], [4.659, 4.28, 22.852], [7.721, 3.98, 17.452], [3.546, 6.724, 24.377], [2.854, 4.178, 21.976], [4.078, 0.078, 15.187], [5.576, 6.383, 14.227], [8.582, 9.45, 23.277], [9.926, 0.984, 22.721], [7.859, 0.835, 17.492], [8.938, 2.58, 24.955], [0.133, 5.812, 20.107], [1.874, 5.819, 22.343], [4.493, 1.47, 23.402], [1.692, 4.831, 18.994], [8.903, 4.7, 13.12], [8.215, 1.109, 23.836], [5.104, 6.695, 19.21], [10.215, 9.58, 21.969], [8.339, 4.236, 24.05], [1.88, 6.743, 18.503], [1.117, 0.913, 20.795], [6.306, 6.216, 22.156], [2.496, 7.852, 23.133], [1.492, 9.783, 22.882], [10.234, 7.569, 19.176], [5.017, 10.271, 17.304], [9.214, 8.806, 15.726], [3.909, 5.137, 13.469], [7.449, 2.283, 15.075], [7.03, 2.346, 16.906], [1.942, 1.864, 15.921], [7.551, 8.329, 15.265], [10.703, 6.5, 15.339], [2.517, 2.058, 18.589], [4.011, 7.612, 13.863], [3.399, 1.364, 12.161], [0.51, 8.881, 17.682], [2.871, 10.454, 17.28], [4.846, 9.271, 14.108], [4.369, 4.354, 10.88], [6.138, 9.251, 16.079], [8.62, 4.488, 18.909], [0.419, 0.436, 13.709], [0.834, 8.156, 16.004], [7.604, 9.645, 19.8], [9.639, 3.606, 15.509], [5.019, 6.14, 16.035]]}, "run_times": ["melt and quench of 2 cells with the learned potential PET-MAD, 64 runs (165 atoms): 2,608 to 5,691 s each on 4 vCPUs (AMD EPYC, Intel Xeon).", "r²SCAN relaxation, 128 runs (165 atoms): 103 to 816 s each on 16 vCPUs (AMD EPYC, Intel Xeon).", "HSE06 single point, 4 runs (165 atoms): 396 to 759 s each on 16 vCPUs (AMD EPYC)."]}